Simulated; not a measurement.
{"formula": "Tl3Bi2MnSe6", "space_group": "C2/m", "property": "band gap", "method": {"name": "HSE06, without phonons or spin–orbit coupling", "program": "dft", "known_error": "In our tests HSE06 left no gap in two magnets that are measured to have one of about 1 eV or more."}, "notes": ["The calculation keeps the crystal's symmetry, so it could miss a gap that needs orbitals or charges to order, or atoms to pair.", "The remaining notes are on the crystal's structure and ground state.", "Without a U, r²SCAN+rVV10 can turn an insulating sulfide or selenide with moments into a metal, as r²SCAN did GaV₄S₈ in our tests, though most such metals had no gap in HSE06 either.", "r²SCAN+rVV10 can give a metal moments that are too large, or that the real one lacks, and can choose the wrong order."], "structure": {"cell": {"a": 7.17, "b": 12.345, "c": 7.768, "beta": 107.93}, "sites": [["Tl", "2a", 0, 0, 0], ["Tl", "4g", 0, 0.323, 0], ["Bi", "4h", 0, 0.1646, 0.5], ["Mn", "2d", 0, 0.5, 0.5], ["Se", "4i", 0.2636, 0, 0.7196], ["Se", "8j", 0.2207, 0.3475, 0.7064]], "relaxed_in": "r²SCAN+rVV10", "starting_structure": "a calculated one from the Alexandria database"}, "values": {"band_gap_eV": 0.0}, "ground_state": {"method": "r²SCAN+rVV10", "program": "dft", "energy_above_hull_meV_per_atom": 25, "band_gap_eV": 0.0, "band_gap_with_spin_orbit_eV": 0.0, "magnetic_order": "ferromagnetic"}, "notes_on_the_results": {"notes": ["Neither spin has a gap at the Fermi level in HSE06.", "The remaining notes are on the crystal's structure and ground state.", "The ground state's Fermi level lies about 0.6 eV below a gap of about 0.5 eV, with 1 hole between them for every 12 atoms."]}, "run_times": {"this_property": ["HSE06 single point with band energies (12 atoms, 48 k-points, bands at 14 k-points, spin-polarised): 2.1 min on 16 vCPUs (Intel Xeon).", "HSE06 single point with band energies (12 atoms, 48 k-points, bands at 14 k-points, spin-polarised): 82 s on 32 vCPUs (Intel Xeon).", "PBEsol+U single point, 2 runs (12 atoms, 8 k-points, spin-polarised): 12 to 14 s each on 4 vCPUs (Intel Xeon).", "PBEsol+U search for the lowest filling of the orbitals (12 atoms, 8 k-points, spin-polarised, light settings): 19 s on 4 vCPUs (Intel Xeon).", "Together these used 81 vCPU-minutes."]}}